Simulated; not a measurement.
{"film": "amorphous TeO₂", "guest": "Mg", "charge": "+2", "method": "Plane-wave PAW DFT in our DFT code, at Γ, in fixed periodic cells with one added atom of the guest. Many starts were proposed by a learned potential, and r²SCAN found every structure here, with a cutoff of 330 eV, coarse grids and a held total spin. Energies are single points at those structures, with a free spin and the program's search for lower electronic states, in r²SCAN, r²SCAN+rVV10 and PBEsol at 570 eV, and in HSE06 and DD-PBE0 at 510 eV. (The cutoffs are smooth, and the program's warnings quote their upper ends, 10% higher.) Another method may prefer another site, spin or path than r²SCAN's. DD-PBE0 is PBE0 with 1/ε∞ of exact exchange, here 0.22. A full shell with a wide gap was tested for a magnetic state only in r²SCAN. There is no spin–orbit coupling, and no thermal or zero-point term. A cell's highest filled and lowest empty Kohn–Sham levels are given where they lie at the guest, shifted for its images, which can put them outside the gap.", "cells": "The film is modelled by 6 periodic cells, with no surface, which were chosen from 8 for a low energy and a wide gap. First the learned potential PET-MAD-S 1.6 quenched them from the melt at a median rate of about 50 K/ps, with springs to keep hot anions from pairing. r²SCAN, in an earlier build of our DFT code, then aged each by keeping whichever of over 100 local disturbances lowered it, and r²SCAN+rVV10 relaxed it to zero stress. This record uses 2 of them.", "check_against_measurements": "This film and charge haven't been checked. In the method's main check, which it missed, singly charged ions' barriers in SiO₂ and As₂Se₃ were about a quarter too low. Six looser comparisons were from 56% too low to 31% too high, and four disputed or doubtful measurements were missed by factors of 2 to 9.", "known_errors": "Cells' barriers scatter by a median 21% of their mean. A missed chain leaves a barrier too high, and a missed site too low. Searched twice as hard from another seed, 11 barriers under 2.8 eV moved by a mean of 7% (37% at worst). Higher ones are usually too high: 11 moved by a mean of 12% (39% at worst), mostly downwards. The RPA, at r²SCAN's structures, differed from 113 full shells' barriers by a mean of 4%, and VASP's r²SCAN from 14 barriers by 1%. In cells four times as large, 9 barriers at charge +1 moved by a mean of 1.4%, and 3 other saddles weren't found again. Real films have rarer and deeper traps, and other defects, than a few small cells do.", "film_alone": {"atoms_in_a_cell": {"O": 68, "Te": 34}, "density_g_per_cm3": 5.61, "r²SCAN_permittivity_at_Γ_as_a_median_of_three_cells": {"static": 24.56, "optical": 4.49}, "gap_at_Γ_eV": {"r²SCAN": 3.12, "r²SCAN+rVV10": 3.09, "PBEsol": 2.74, "HSE06": 3.91, "DD-PBE0": 4.42}}, "definitions": "A cell's barrier is the highest top on the lowest chain of hops found that takes the guest from its lowest site to a site at least 10 Å away, and counts from the lowest site. The search, in r²SCAN, pulled the guest from the low sites in many directions, ran elastic bands between some of them, converged the saddles that mattered, and relaxed to both sides of each. The other methods were run only at the first site and r²SCAN's one or two highest tops, so they can miss their own highest. It's that atom's own barrier, with no field and no other defect. The charge is the whole cell's, and the barrier has no correction for its images. The film's strain energy is that of its atoms as they stand, with the guest taken away, over the untouched film. Its lasting change compares the last site with the first, each emptied and relaxed. Two of the film's atoms count as bonded up to 0.33 Å over their covalent radii's sum, unless both are Si, Ge, B or P and they share two or more N, O or C neighbours. A bond is listed as broken or made only if their distance also changes by over 0.5 Å, and a metal's contacts with metals, Si or Ge aren't listed.", "this_charge's_mean_energy_over_the_stablest_at_mid-gap_eV": {"r²SCAN": 0.0, "HSE06": 0.0}, "mean_barrier_eV": {"r²SCAN+rVV10": 2.17, "PBEsol": 2.02, "HSE06": 2.16, "DD-PBE0": 2.16}, "methods_spread_percent_of_r²SCAN's": 7, "methods_agree_on_the_cells'_order": true, "rates": {"about": "log₁₀ of the rate a second of such a move, from each method's mean barrier, with an assumed prefactor of 10¹³ a second, no field, and the film and the charge unchanged. An error of 0.2 eV is 1.5 powers of ten at 400 °C.", "100 °C": {"r²SCAN": -16.4, "r²SCAN+rVV10": -16.3, "PBEsol": -14.3, "HSE06": -16.2, "DD-PBE0": -16.2, "r²SCAN's_slowest_and_fastest_cells": [-22.9, -10.0]}, "400 °C": {"r²SCAN": -3.3, "r²SCAN+rVV10": -3.2, "PBEsol": -2.1, "HSE06": -3.2, "DD-PBE0": -3.2, "r²SCAN's_slowest_and_fastest_cells": [-6.9, 0.3]}}, "by_cell": {"cell 1": {"search": "4 paths that a learned potential proposed, 1425 pulls (514 of them drawing together atoms of the film that had lost a bond) and 19 bands met 427 sites and 109 converged saddles, in 49,766 force calls, of which the last 7,481 gained little or nothing. It had gone on from a lower site that was found after it first ended.", "barrier_eV": {"r²SCAN": 1.7, "r²SCAN+rVV10": 1.68, "PBEsol": 1.63, "HSE06": 1.77, "DD-PBE0": 1.75}, "r²SCAN": {"lowest_site": {"film's_bonds_changed": {"broken": {"Te–O": 39}, "made": {"Te–O": 41, "Te–Te": 1}}, "neighbours_Å": "O 1.97, O 1.99, O 2.00, O 2.11, O 2.22", "guest's_Bader_charge_e": 1.77, "cell's_moment_μB": 0, "film's_strain_energy_eV": 2.39, "atoms_within_3.6_Å_of_the_guest_xyz": "O 1.32 -0.57 -1.34; O 0.96 0.70 1.60; O -0.48 1.71 -0.93; O -0.38 -1.48 1.46; O -1.73 -1.12 -0.82; O -1.74 0.78 2.09; Te -0.54 -0.39 2.98; Te -1.48 -2.87 0.04; Te 0.74 -0.20 -3.25; Te -3.13 0.55 -1.04; Te 0.09 3.38 -0.35; O 2.73 -2.08 0.74"}, "highest_top": {"distance_from_the_lowest_site_Å": 5.1, "film's_bonds_changed_since_then": {"broken": {"Te–O": 5}, "made": {"Te–O": 3}}, "neighbours_Å": "O 1.95, O 2.06, O 2.06, O 2.20, O 2.41, O 2.44, Te 3.23", "guest's_Bader_charge_e": 1.77, "cell's_moment_μB": 0, "film's_strain_energy_eV": 3.06, "atoms_within_3.6_Å_of_the_guest_xyz": "O 0.78 0.76 1.62; O 0.09 -1.96 0.62; O -1.64 1.20 -0.35; O 1.11 1.71 -0.82; O -1.97 -0.91 1.03; O 2.03 -1.17 -0.68; Te 1.27 2.59 1.23; Te -3.16 0.32 0.24; Te 1.95 -2.46 0.68; Te -0.82 0.48 -3.09; O -0.36 3.37 0.70; Te -1.43 -2.91 1.40; O -3.16 -0.69 -1.45"}, "hops": [{"top_eV": 1.48, "neighbours_at_the_top_Å": "O 1.95, O 1.99, O 2.06, O 2.09, O 2.14", "next_site_eV": 0.63, "neighbours_there_Å": "O 1.97, O 1.98, O 1.99, O 2.00, O 2.02", "guest_moves_Å": 5.2, "film's_largest_move_Å": 1.3, "lesser_sites_passed": 7}, {"top_eV": 1.67, "neighbours_at_the_top_Å": "O 1.95, O 1.98, O 2.00, O 2.09, Te 3.17", "next_site_eV": 1.09, "neighbours_there_Å": "O 1.99, O 2.05, O 2.06, O 2.10, O 2.19", "guest_moves_Å": 3.3, "film's_largest_move_Å": 1.5, "lesser_sites_passed": 3}, {"top_eV": 1.7, "neighbours_at_the_top_Å": "O 1.95, O 2.06, O 2.06, O 2.20, O 2.41, O 2.44, Te 3.23", "next_site_eV": 0.65, "neighbours_there_Å": "O 1.96, O 1.99, O 1.99, O 2.03, O 2.31, O 2.38", "guest_moves_Å": 1.8, "film's_largest_move_Å": 1.7, "lesser_sites_passed": 3}, {"top_eV": 1.25, "neighbours_at_the_top_Å": "O 1.97, O 1.99, O 2.06, O 2.19, O 2.29", "next_site_eV": 0.23, "neighbours_there_Å": "O 1.95, O 1.96, O 1.98, O 2.02, O 2.20, O 2.67", "guest_moves_Å": 0.3, "film's_largest_move_Å": 2.8}, {"top_eV": 1.3, "neighbours_at_the_top_Å": "O 1.94, O 1.95, O 2.08, O 2.16, O 2.28", "next_site_eV": 0.11, "neighbours_there_Å": "O 1.97, O 2.00, O 2.03, O 2.06, O 2.24", "guest_moves_Å": 0.8, "film's_largest_move_Å": 2.1, "lesser_sites_passed": 3}, {"top_eV": 1.67, "neighbours_at_the_top_Å": "O 1.91, O 1.92, O 2.03, O 2.07, O 2.54", "next_site_eV": 1.43, "neighbours_there_Å": "O 1.94, O 1.94, O 1.95, O 2.13, O 2.32", "guest_moves_Å": 3.2, "film's_largest_move_Å": 1.4, "lesser_sites_passed": 1}], "film's_bonds_changed_at_the_end": {"broken": {"Te–O": 11}, "made": {"Te–O": 8}}, "lasting_change_in_the_film_eV": 1.23}}, "cell 2": {"search": "6 paths that a learned potential proposed, 139 pulls (45 of them drawing together atoms of the film that had lost a bond) and 6 bands met 118 sites and 22 converged saddles, in 8,261 force calls, of which the last 3,646 gained little or nothing.", "barrier_eV": {"PBEsol": 2.41, "HSE06": 2.55, "DD-PBE0": 2.58}, "r²SCAN": {"lowest_site": {"film's_bonds_changed": {"broken": {"Te–O": 9}, "made": {"Te–O": 5}}, "neighbours_Å": "O 1.99, O 2.07, O 2.14, O 2.15, O 2.16, O 2.24", "guest's_Bader_charge_e": 1.77, "cell's_moment_μB": 0, "film's_strain_energy_eV": 2.7, "atoms_within_3.6_Å_of_the_guest_xyz": "O -0.02 1.90 -0.60; O -0.81 -1.23 -1.46; O 1.62 -1.19 -0.71; O -2.11 0.17 0.37; O 0.40 -1.22 1.74; O 0.75 1.17 1.76; O -1.83 -2.29 1.03; Te 1.84 -0.36 2.67; Te -2.49 -0.47 2.10; Te 1.27 -1.93 -2.38; O 0.70 1.14 -3.04; Te -0.14 -3.13 1.11; Te -2.61 -1.71 -1.26; Te 1.07 3.00 1.11; Te -0.61 2.59 -2.27; O -1.93 1.33 -2.71; O 3.25 0.03 1.50"}, "highest_top": {"distance_from_the_lowest_site_Å": 4.5, "film's_bonds_changed_since_then": {"broken": {"Te–O": 9}, "made": {"Te–O": 10}}, "neighbours_Å": "O 1.99, O 2.02, O 2.07, O 2.10, O 2.22, O 2.65, Te 2.95", "guest's_Bader_charge_e": 1.75, "cell's_moment_μB": 0, "film's_strain_energy_eV": 4.61, "atoms_within_3.6_Å_of_the_guest_xyz": "O 0.09 -1.97 0.27; O 1.48 0.40 1.32; O 1.34 -0.41 -1.52; O -0.24 2.06 0.34; O -1.35 0.85 -1.54; O -1.35 -0.46 2.24; Te 1.59 -2.10 -0.84; Te 1.84 2.10 0.71; Te -2.76 -0.20 1.04; Te -1.39 2.92 -0.93"}, "hops": [{"top_eV": 1.58, "neighbours_at_the_top_Å": "O 1.95, O 1.96, O 2.00, O 2.03, O 2.59", "next_site_eV": 0.68, "neighbours_there_Å": "O 1.95, O 1.97, O 1.97, O 1.98, O 2.62", "guest_moves_Å": 2.6, "film's_largest_move_Å": 3.1, "lesser_sites_passed": 4}, {"neighbours_at_the_top_Å": "O 1.99, O 2.02, O 2.07, O 2.10, O 2.22, O 2.65, Te 2.95", "next_site_eV": 0.82, "neighbours_there_Å": "O 2.00, O 2.05, O 2.06, O 2.09, O 2.14", "guest_moves_Å": 4.4, "film's_largest_move_Å": 2.4}, {"top_eV": 1.92, "neighbours_at_the_top_Å": "O 1.94, O 1.94, O 1.97, O 2.10, O 2.44", "next_site_eV": 1.12, "neighbours_there_Å": "O 1.92, O 1.98, O 2.00, O 2.03", "guest_moves_Å": 3.4, "film's_largest_move_Å": 0.9}, {"top_eV": 1.76, "neighbours_at_the_top_Å": "O 2.03, O 2.04, O 2.07, O 2.09, O 2.56, Te 3.33", "next_site_eV": 0.68, "neighbours_there_Å": "O 1.93, O 1.98, O 2.00, O 2.05, O 2.33", "guest_moves_Å": 3.7, "film's_largest_move_Å": 2.0, "lesser_sites_passed": 5}, {"top_eV": 1.48, "neighbours_at_the_top_Å": "O 1.96, O 1.97, O 2.12, O 2.15, O 2.42", "next_site_eV": 0.69, "neighbours_there_Å": "O 1.98, O 1.98, O 1.99, O 2.07, O 2.12", "guest_moves_Å": 2.8, "film's_largest_move_Å": 1.9, "lesser_sites_passed": 3}, {"top_eV": 1.53, "next_site_eV": 1.16, "neighbours_there_Å": "O 1.95, O 1.97, O 1.97, O 1.98, Te 3.01", "guest_moves_Å": 3.8, "film's_largest_move_Å": 1.1, "lesser_sites_passed": 6}], "film's_bonds_changed_at_the_end": {"broken": {"Te–O": 9}, "made": {"Te–O": 11}}, "lasting_change_in_the_film_eV": -0.38}}}, "doubts": ["Some of these results are doubtful; see the notes after them."], "notes_on_the_results": {"doubts": ["In cell 1 the guest leaves the film damaged, so a lower way probably exists, which may be a collective one."]}, "run_times": ["further relaxations at one charge, in r²SCAN at the searches' cutoff, in our DFT code, 2 runs (103 atoms): 74 to 88 s each on one H100.", "a stretch of the search for hops, in r²SCAN at the searches' cutoff, in our DFT code, 6 runs (103 atoms): 334 to 2,082 s each on one H100.", "relaxations of the film with the guest taken out, in r²SCAN at the searches' cutoff, in our DFT code, 3 runs (102 atoms): 423 to 620 s each on 4 vCPUs (AMD EPYC 9755).", "single points in r²SCAN, with the search for lower states, in our DFT code, 9 runs (102 to 103 atoms): 58 to 584 s each on 8 vCPUs (AMD EPYC 9755).", "searches for saddles and their ends with a learned potential, and not DFT, 4 runs (103 atoms): 431 to 812 s each on one shared H100.", "saddles from proposed paths, in r²SCAN at the searches' cutoff, in our DFT code, 2 runs (103 atoms): 98 to 142 s each on one H100.", "single points in r²SCAN, then r²SCAN+rVV10, then PBEsol, with the search for lower states, in our DFT code, 5 runs (103 atoms): 105 to 156 s each on 8 vCPUs (AMD EPYC 9755).", "single points in HSE06, then DD-PBE0, with the search for lower states, in our DFT code, 5 runs (103 atoms): 15 to 17 s each on one H100."]}